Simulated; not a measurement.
{"formula": "CaLa2YSe4", "space_group": "P2/m", "property": "optical response and colour of a metal", "method": {"name": "r²SCAN+rVV10", "program": "dft", "known_error": "In our tests on 21 metals, its reflectance near 633 nm missed the measured one by 4 percentage points in the median, but by 19 to 28 in copper, TiN and AuAl₂, and in an earlier test by 38 in VN."}, "notes": ["The spectrum is that of independent particles, without local fields or spin–orbit coupling. The free electrons' damping isn't calculated, but taken as 0.1 eV. The transitions between bands are smeared by 0.1 eV, and their lifetimes, which would smooth peaks and dips, are left out.", "A reflectance is a flat surface's at normal incidence, and the colour is that of its mirror reflection in daylight. They and ε are means over polarisations. The film is free-standing and has that mean ε, and the sunlight is AM1.5G. The sphere is far smaller than the wavelength, and a value for a range is a mean over photon energy. The dip is the lowest clear local minimum from 390 to 750 nm, and its place is only rough.", "r²SCAN+rVV10 misplaces the f levels of La, so the transitions from or to them are unreliable.", "The lowest plasmon is taken as the first energy at which ε₁ rises through zero with an ε₂ under 2, or under 5 if that zero is sharp. The strongest peak of energy loss can lie far higher. Over 8 eV ε₁ often grazes zero, so the plasmon can be many eV wide, and another zero could have counted. Its energy hasn't been tested against measurement."], "values": {"unscreened_plasma_energy_of_free_electrons_eV": 4.2, "least_unscreened_plasma_energy_over_polarisations_eV": 3.99, "polarisation_of_plasmon_and_onset": "in the direction in which the crystal conducts best", "lowest_plasmon_eV": 11.28, "interband_onset_eV": null, "reflectance_percent": {"450 nm": 8, "550 nm": 22, "633 nm": 25, "650 nm": 27}, "permittivity_at_633_nm": {"ε1": -0.12, "ε2": 3.1}, "dip_in_reflectance": {"wavelength_nm": 440, "reflectance_percent": 8}, "interband_ε2": {"0.5 eV": 44, "0.75 eV": 8.8, "1 eV": 3.1, "1.25 eV": 1.9, "1.5 eV": 1.5, "2 eV": 3.0, "3 eV": 1.1, "5 eV": 6.9}, "plasmonic_quality_−ε1/ε2_at_633_nm": 0.04, "colour_CIELAB": {"L*": 54, "a*": -2, "b*": 30, "C*": 30}, "sunlight_absorbed_by_an_opaque_piece_percent": 48, "daylight_through_a_10_nm_film_percent": 74, "width_of_hyperbolic_range_eV": 0.0, "absorption_of_a_small_sphere_in_water_um2_per_um3": {"400 to 700 nm": 23, "700 to 1350 nm": 28}, "mean_interband_ε2_from_800_to_2500_nm": 7.5}, "structure": {"cell": {"a": 7.245, "b": 4.171, "c": 7.349, "beta": 109.07}, "sites": [["Ca", "1a", 0, 0, 0], ["La", "1f", 0, 0.5, 0.5], ["La", "1g", 0.5, 0, 0.5], ["Y", "1e", 0.5, 0.5, 0], ["Se", "2m", 0.2574, 0, 0.7684], ["Se", "2n", 0.2462, 0.5, 0.2329]], "relaxed_in": "r²SCAN+rVV10", "starting_structure": "a calculated one from the Alexandria database"}, "ground_state": {"method": "r²SCAN+rVV10", "program": "dft", "energy_above_hull_meV_per_atom": 27, "magnetic_order": "none"}, "notes_on_the_results": {"notes": ["The free electrons' plasma energy is 4.20 eV (4.5 along b, 4.1 at 29° from c and 4.0 at 48° from a). The plasmon is given for light polarised in the direction in which the crystal conducts best. That polarisation's ε₁ first rises through zero at 2.39 eV, but with an ε₂ of 2.5 that is too damped to count as a plasmon. With such a loss a zero counts only if its width is under a fifth of its energy, and this one's width is 1.46 eV. The lowest zero that is sharp, or has little loss, is the plasmon at 11.28 eV.", "Up to 8 eV, the mean ε₂ of the transitions between bands has local peaks of 3.1 at 2.1 eV and 8.1 at 5.9 eV. For light polarised in the direction in which the crystal conducts best, the ε₂ of the transitions between bands is already over 1 at 0.3 eV, the lowest energy that is looked at, so no onset is given. But it falls under 1 higher up. Counting only energies below 5 eV, it stays there longest from 2.96 eV, and that stretch ends at 3.40 eV. A clear window, in which it stays under 1 just above the plasmon, is looked for only where the plasmon lies under 5 eV.", "At 633 nm, by axis, ε is −0.35 + 3.8i along b, −0.03 + 3.1i at 35° from c and 0.02 + 2.5i at 54° from a. Depending on the polarisation, the reflectance runs from 18 to 29%, a contrast of 11 points.", "Between 0.5 and 5 eV, a small sphere of it in water absorbs with its most prominent peak at 1.63 eV, where its cross-section for each volume is 84 μm² per μm³ and ε is −3.8 + 1.5i for the polarisation that absorbs most. The sphere's plasmon needs ε₁ near −3.5 and a small ε₂.", "From 1.92 eV to 2.38 eV, ε₁ is negative for one polarisation and positive for another, and that is the widest of several such stretches. But to count as hyperbolic it has to be larger in size than ε₂ in both, and no such range is 0.05 eV wide. Within that stretch it comes nearest at 2.12 eV, where ε is −0.46 + 3.6i along b and 1.0 + 2.1i nearly perpendicular to the ab plane."]}, "run_times": {"this_property": ["r²SCAN+rVV10 single point with independent-particle optics (8 atoms, 288 k-points, 144-point k-mesh for the optics, 146 bands, k·p interpolation between the k-points): 52 s on 16 vCPUs (AMD EPYC)."]}}